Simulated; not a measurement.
{"formula": "SrCuSb", "space_group": "P6_3/mmc", "property": "point defect", "of": {"defect": "interstitial Sb"}, "method": {"name": "HSE06 supercell at one k-point, with the atoms held where r²SCAN+rVV10 left them after a search in PBEsol, and corrected for its size", "program": "VASP 6.6.1, with our DFT code for the band gap and the permittivities, and pydefect 0.10.1 for the correction", "known_error": "This sort of defect wasn't checked systematically, but donors' levels deeper than 0.1 eV were 0.3 eV from measured ones on average, and anion vacancies' 0.5 eV; those tests had no host whose gap r²SCAN closes."}, "notes": ["A shallow level's depth isn't the hybrid's own, since the model takes its mass and permittivity from the study in r²SCAN."], "caution": "Some of these results are doubtful; see the notes after them.", "values": {"host_band_gap_eV": 0.4, "stable_charges": [0, -1], "further_charges_may_be_stable": true, "transition_levels": [{"charges": "0/-1", "above_valence_band_eV": 0.0, "below_conduction_band_eV": 0.4, "kind": "shallow acceptor"}]}, "structure": {"cell": {"a": 4.494, "c": 8.806}, "sites": [["Sr", "2a", 0, 0, 0], ["Cu", "2c", "1/3", "2/3", 0.25], ["Sb", "2d", "1/3", "2/3", 0.75]], "relaxed_in": "r²SCAN+rVV10", "starting_structure": "a calculated one from the Materials Project"}, "ground_state": {"method": "r²SCAN+rVV10", "program": "our DFT code", "energy_above_hull_meV_per_atom": 0, "magnetic_order": "none"}, "notes_on_the_results": {"notes": ["Charges from −1 to −3 were calculated, in a supercell of 48 atoms whose images lie 11.8 Å apart. There, at one mean-value k-point, away from Γ, VASP relaxed nine defect structures with PBEsol, and then, with r²SCAN+rVV10, the best at each charge that the defect held. A relaxation stops, often at its first step in the second functional, once it is predicted to gain under 4 meV more in the first or 8 meV in the second, and that gain is counted. One that runs out of steps may have up to 50 meV left. The size correction (after Kumagai and Oba) uses a static permittivity of 16.2 to 18.4 by axis. That permittivity may not be converged.", "VASP then ran HSE06 on three of the defect's structures and on the perfect cell, with the atoms held. Those are the states that were stable in r²SCAN or might become so, and the hybrid hasn't tested any other charge. The valence-band top is the perfect cell's highest level, moved by r²SCAN's step from its k-point to the true top, and the gap of 0.4 eV is HSE06's by our DFT code. Spin–orbit coupling is left out, and may narrow that gap by up to a few tenths of an eV.", "As the Fermi level rises through the gap, the defect's charge goes from 0 to −1. (0/−1) is shallow: no supercell had that charge, and a hydrogen-like model with a calculated band mass of 0.18 free-electron masses binds it by under 0.01 eV. No positive state was found to be stable in the gap.", "Counting from the valence-band top, the study from r²SCAN+rVV10's energies, in the same gap, has (0/−1) shallow, under 0.01 eV from the valence-band top by a hydrogen-like model.", "At a charge of −1, it has 4 Cu at 2.70 to 2.84 Å, 1 Sb at 2.74 Å and 3 Sr at 2.98 to 3.03 Å, and one Sb atom has moved 1.4 Å away from it.", "No run was made at a charge of 0, so a deeper state there isn't ruled out. No run was made at a positive charge, since the search stops where PBEsol shows no level of the defect's own for more holes, so such a state isn't ruled out.", "Only its likeliest places were calculated, so a lower one may have been missed. With so narrow a gap in r²SCAN the bands are far from parabolic, so the band mass is rough, and so is a shallow level's depth. Only the nearest neighbours are listed, so longer bonds may be left out.", "In r²SCAN+rVV10 the crystal's bands meet or nearly do, so its step to the valence-band top is rough.", "The remaining notes are on the crystal's structure and ground state.", "In r²SCAN+rVV10, a gap as narrow as this crystal's is often half the real one, or less.", "Spin–orbit coupling takes the ground state's density of states at the Fermi level from 0.00 to 0.09 per eV per atom."]}, "run_times": {"this_property": ["Our DFT code, r²SCAN single point, 2 runs (6 atoms): 6 s (75 k-points) and 8 s (405 k-points) on 4 vCPUs (AMD EPYC).", "Our DFT code, r²SCAN single point with band energies, 4 runs (6 atoms, 196 k-points): from 8 s (bands at 12 k-points) to 12 s (bands at 77 k-points) on 4 vCPUs (AMD EPYC), summing to 36 s.", "Our DFT code, HSE06 single point with band energies, 2 runs (6 atoms, 108 k-points): 23 s (bands at 1 k-point) and 45 s (bands at 3 k-points) on 16 vCPUs (AMD EPYC).", "Our DFT code, r²SCAN DFPT Γ-point phonons, permittivity and Born charges with their ground state (6 atoms, 405 k-points, 1,372-point k-mesh for the density and further k-points of its own for the field's response): 2.2 min on 16 vCPUs (AMD EPYC).", "pydefect, finite-size charge corrections, 15 runs: 2 to 3 s each on 4 vCPUs, summing to 34 s.", "Its runs, timed or not, include those on the perfect crystal, and the semilocal search for the defect's structures."]}}